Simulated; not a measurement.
{"formula": "AgZn3InS5", "space_group": "P1", "property": "surface energy and band edges", "of": {"face": "(0 1 1)", "terminations": ["AgS, with ZnS at 0.55 Å beneath it as cut", "AgS, with InS at 0.44 Å beneath it as cut"]}, "method": {"name": "r²SCAN on a slab", "program": "dft"}, "notes": ["The cut breaks 4.5 Zn–S (2.33 to 2.36 Å), 3.0 Ag–S (2.53 to 2.56 Å) and 1.5 In–S (2.45 Å) bonds per nm², for the two new faces together.", "The slab's two sides differ, so its energy and stress are their means, and any pair of numbers is in the order of the terminations.", "The slab is bare and stoichiometric. A learned potential (PET-OMat) chose its cut.", "The remaining notes are on the crystal's structure and ground state.", "r²SCAN puts Cu's and Ag's filled d levels too high, so such a compound's gap is typically 0.6 to 1.1 eV too narrow, and can close."], "caution": "Some of these results are doubtful; see the notes after them.", "structure": {"cell": {"a": 6.433, "b": 6.788, "c": 10.397, "alpha": 70.84, "beta": 89.95, "gamma": 89.91}, "sites": [["Ag", "1a", 0, 0, 0], ["Ag", "1a", 0.498, 0.5224, 0.6046], ["Zn", "1a", 0.0013, 0.1942, 0.5921], ["Zn", "1a", 0.4951, 0.9396, 0.7926], ["Zn", "1a", 0.4966, 0.3366, 0.0077], ["Zn", "1a", 0.496, 0.1272, 0.4069], ["Zn", "1a", 0.9893, 0.3921, 0.2111], ["Zn", "1a", 0.9945, 0.8012, 0.4052], ["In", "1a", 0.4966, 0.7371, 0.1987], ["In", "1a", 0.9962, 0.603, 0.803], ["S", "1a", 0.3585, 0.8151, 0.3969], ["S", "1a", 0.3602, 0.1768, 0.5982], ["S", "1a", 0.3605, 0.3867, 0.2072], ["S", "1a", 0.3802, 0.6019, 0.8181], ["S", "1a", 0.3932, 0.0177, 0.9891], ["S", "1a", 0.8579, 0.9498, 0.785], ["S", "1a", 0.8591, 0.3456, 0.0143], ["S", "1a", 0.8622, 0.1266, 0.4004], ["S", "1a", 0.8807, 0.7168, 0.2165], ["S", "1a", 0.8926, 0.5239, 0.596]], "relaxed_in": "r²SCAN", "starting_structure": "a calculated one from the Materials Project", "slab": {"atoms": 60, "thickness_A": 19.3, "surface_cell": {"a": 6.43, "b": 10.39, "gamma": 90.0}}}, "values": {"mean_surface_energy_J_per_m2": null, "ionisation_energy_eV": null, "electron_affinity_eV": null}, "ground_state": {"method": "r²SCAN", "program": "dft", "energy_above_hull_meV_per_atom": 15, "magnetic_order": "none"}, "notes_on_the_results": {"notes": ["As cut, the slab has an electric field inside, from a polar cut or from charge that passes between its sides, and it wasn't relaxed. Another termination of this face needn't have one. Such a field tilts a slab's levels, and makes its energy depend on its thickness. So its figures are unreliable, and none is given as a value."], "on_the_method": {"known_error": "None applies, since it gives no value."}}, "run_times": {"this_property": ["The learned potential PET-OMat, first guess at the structure, which DFT may not use (20 atoms): 9 s on 4 vCPUs (Intel Xeon).", "The learned potential PET-OMat, screening and relaxations of candidate slabs, 6 runs (at most 128 atoms): from 60 s (1 face) to 9.8 min (19 faces) on 16 vCPUs, summing to 18 min.", "r²SCAN single point, 27 runs: from 15 s (20 atoms, 36 k-points) to 9.8 min (100 atoms, 36 k-points, cell with vacuum) on 16 vCPUs (AMD EPYC), summing to 66 min.", "r²SCAN single point, 2 runs (20 atoms, 32 k-points): 22 to 39 s each on 4 vCPUs (Intel Xeon 6975P-C).", "r²SCAN single point, 2 runs (180 atoms, 18 k-points, cell with vacuum): 8.4 to 10 min each on 32 vCPUs (AMD EPYC).", "r²SCAN relaxation in a fixed cell, 2 runs (3 k-points, cell with vacuum, 5 steps): 61 s (80 atoms) and 98 s (120 atoms) on 16 vCPUs (AMD EPYC).", "r²SCAN single point with band energies (120 atoms, 8 k-points, bands at 11 k-points, cell with vacuum): 5.3 min on 16 vCPUs (AMD EPYC).", "r²SCAN single point with band energies, 2 runs (20 atoms, bands at 1 k-point): 22 s (18 k-points) and 26 s (24 k-points) on 4 vCPUs (AMD EPYC).", "HSE06 single point (20 atoms, 24 k-points): 32 s on 32 vCPUs (Intel Xeon).", "HSE06 single point (80 atoms, 2 k-points, cell with vacuum): 33 min on 16 vCPUs (AMD EPYC).", "Together these used 44 vCPU-hours.", "These runs were for 11 cuts of its faces together."]}}